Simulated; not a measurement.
{"formula": "Ta2O5", "space_group": "C2/m", "property": "orbital make-up of the electronic states", "method": {"name": "r²SCAN, with Löwdin's projections of the states", "program": "our DFT code", "known_error": "In our tests on 61 crystals, our DFT code and VASP agreed within 0.05 eV on a centre and 1 point on a share nine times in ten, but another choice of orbitals often changes a share by 10 to 60% of itself, and typically moves a centre by 0.1 eV, or by 0.3 for an early metal's d and 0.7 for a metal's p."}, "notes": ["Our DFT code projects the states on free atoms' orbitals, made orthogonal by Löwdin's method, and our own script averages over energy, so counts and shares are approximate.", "A shell's centre is the mean energy of the middle 80% of its filled states, over all its element's atoms, and its marks are the means around their 10% and 90% points. Its count includes its share of the bonds, so a formally empty shell has one too.", "What a shell has below the lowest energy that is counted, as in the 2s bands of N, O and F, is left out, so its count can be short.", "Energies are from the valence-band top, and states are counted down to −12 eV. A shell may have gaps between its marks, so its centre is a mean and needn't be a level. Weight in a distant band can pull a mark far out, and the centre too.", "The shares of the highest filled and the lowest empty state are means over any states that are degenerate with them. Those within 0.3 eV can differ, since a flatter band nearby can outweigh that state.", "The rest of the states lies in shells that aren't named, such as most elements' outer s, or in no orbital, as between the atoms. Most metals' empty p shells aren't projected on, so their neighbours' counts and shares take in part of that weight.", "These states are calculated without spin–orbit coupling, which would split Ta 5d.", "The remaining notes are on the crystal's structure and ground state.", "The gap in r²SCAN is typically 20 to 30% too narrow, by our tests."], "caution": "The crystal's structure or ground state is in some doubt; see the notes after the results.", "structure": {"cell": {"a": 12.996, "b": 3.836, "c": 3.879, "beta": 90.36}, "sites": [["Ta", "4i", 0.1459, 0, 0.0296], ["O", "2a", 0, 0, 0], ["O", "4i", 0.1491, 0, 0.5081], ["O", "4i", 0.3148, 0, 0.9983]], "relaxed_in": "r²SCAN", "starting_structure": "a calculated one from the Open Quantum Materials Database"}, "values": {"filled_shells": {"Ta 5d": {"electrons_per_atom": 2.3, "centre_eV": -4.08, "lower_mark_eV": -5.8, "upper_mark_eV": -2.0}, "O 2p": {"electrons_per_atom": 4.9, "centre_eV": -2.78, "lower_mark_eV": -5.4, "upper_mark_eV": -0.7}}, "shares_within_0.3_eV_of_the_valence_band_top_percent": {"O 2p": 98, "Ta 5d": 1, "the rest": 1}, "shares_within_0.3_eV_of_the_conduction_band_bottom_percent": {"Ta 5d": 94, "O 2p": 5, "the rest": 1}, "shares_of_the_highest_filled_state_percent": {"O 2p": 99, "Ta 5d": 1}, "shares_of_the_lowest_empty_state_percent": {"Ta 5d": 98, "O 2p": 2}}, "ground_state": {"method": "r²SCAN", "program": "our DFT code", "energy_above_hull_meV_per_atom": 14, "magnetic_order": "none"}, "notes_on_the_results": {"notes": ["The remaining notes are on the crystal's structure and ground state.", "The crystal lies 14 meV per atom above another structure of this formula, one built by analogy with a form of Nb₂O₅, in space group C2/c."]}, "run_times": {"this_property": ["Our DFT code, r²SCAN single point with density of states (7 atoms, 7×7×7 k-mesh, 3,150-point k-mesh for the density of states): 14 s on 16 vCPUs (AMD EPYC)."]}}